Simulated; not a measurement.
{"formula": "Y3MgAgAu2Cd2", "space_group": "Amm2", "property": "electric field gradients and quadrupole couplings", "method": {"name": "r²SCAN", "program": "dft", "known_error": "These runs use's own PAW data, which differ from the ground state's."}, "notes": ["The gradients are for atoms at rest. Vzz is the tensor's principal value of largest size. A coupling is the size of eQVzz/h, for the isotope's tabulated quadrupole moment Q (Stone, IAEA, INDC(NDS)-0833, 2021). A site's number counts its element's sites in the structure's order.", "Spin–orbit coupling is left out, which can move the gradients at and beside Au. In our tests it moved some heavy elements' by next to nothing, and Bi's in Bi₂Se₃ by over half.", "At Y1, Y2, Mg, Ag and Cd, a coarser mesh of k-points may change the gradient by up to a quarter, or by 0.04 × 10²¹ V/m² where it is small."], "values": {"sites": {"Y1": {"Vzz_1e21_V_per_m2": 3.8, "asymmetry": 0.59}, "Y2": {"Vzz_1e21_V_per_m2": 2.95, "asymmetry": 0.59}, "Mg": {"Vzz_1e21_V_per_m2": -0.09, "asymmetry": 0.41, "isotope": "25Mg", "quadrupole_coupling_size_MHz": 0.42, "highest_NQR_line_MHz": 0.122}, "Ag": {"Vzz_1e21_V_per_m2": -2.66, "asymmetry": 0.39}, "Au": {"Vzz_1e21_V_per_m2": 21.2, "asymmetry": 0.18, "Vzz_axis": "along a", "isotope": "197Au", "quadrupole_coupling_size_MHz": 281, "highest_NQR_line_MHz": 141}, "Cd": {"Vzz_1e21_V_per_m2": -3.15, "asymmetry": 0.74}}}, "structure": {"cell": {"a": 3.924, "b": 13.488, "c": 7.7}, "sites": [["Y", "2a", 0, 0, 0], ["Y", "4d", 0, 0.2105, 0.3942], ["Mg", "2b", 0.5, 0, 0.3449], ["Ag", "2a", 0, 0, 0.5896], ["Au", "4e", 0.5, 0.1621, 0.1035], ["Cd", "4e", 0.5, 0.1285, 0.7213]], "relaxed_in": "r²SCAN", "starting_structure": "a calculated one from the Open Quantum Materials Database"}, "ground_state": {"method": "r²SCAN", "program": "dft", "energy_above_hull_meV_per_atom": 0, "magnetic_order": "none"}, "notes_on_the_results": {"notes": ["By Löwdin's projections in the DFT code, Au's d orbitals hold 9.61 electrons, and dxy + dx²−y² − (dxz + dyz)/2 − dz² is +0.01, with z along the axis of Vzz. These counts move charge from anions to cations, so they compare only between sites with like neighbours, and to about 0.03 electron. A positive imbalance makes Vzz more positive, but uneven p orbitals, which aren't counted, often outweigh it.", "The gradient at Au is less sure than the known error says. Those of linear gold(I) were 11 to 38% too small, and those of square-planar gold(III) up to 1.9 mm/s off, most of all where the measured one is near zero."]}, "run_times": {"this_property": ["r²SCAN single point with electric field gradients (9 atoms, 2,048 k-points): 5.8 min on 4 vCPUs (Intel Xeon).", "r²SCAN single point with electric field gradients on a coarser k-mesh as a check (9 atoms, 1,040 k-points): 2.4 min on 4 vCPUs (Intel Xeon).", "r²SCAN single point (9 atoms, 480 k-points): 87 s on 4 vCPUs (Intel Xeon).", "Together these used 39 vCPU-minutes."]}}